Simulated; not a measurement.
{"formula": "Hf4InGaC2", "space_group": "P-6m2", "property": "optical response and colour of a metal", "method": {"name": "r²SCAN", "program": "dft", "known_error": "In our tests on 21 metals, its reflectance near 633 nm missed the measured one by 4 percentage points in the median, but by 19 to 28 in copper, TiN and AuAl₂, and in an earlier test by 38 in VN."}, "notes": ["The spectrum is that of independent particles, without local fields or spin–orbit coupling. The free electrons' damping isn't calculated, but taken as 0.1 eV. The transitions between bands are smeared by 0.1 eV, and their lifetimes, which would smooth peaks and dips, are left out.", "A reflectance is a flat surface's at normal incidence, and the colour is that of its mirror reflection in daylight. They and ε are means over polarisations. The film is free-standing and has that mean ε, and the sunlight is AM1.5G. The sphere is far smaller than the wavelength, and a value for a range is a mean over photon energy.", "The lowest plasmon is taken as the first energy at which ε₁ rises through zero with an ε₂ under 2, or under 5 if that zero is sharp. The strongest peak of energy loss can lie far higher. Over 8 eV ε₁ often grazes zero, so the plasmon can be many eV wide, and another zero could have counted. Its energy hasn't been tested against measurement."], "structure": {"cell": {"a": 3.297, "c": 14.361}, "sites": [["Hf", "2g", 0, 0, 0.3443], ["Hf", "2h", "1/3", "2/3", 0.1726], ["In", "1a", 0, 0, 0], ["Ga", "1d", "1/3", "2/3", 0.5], ["C", "2i", "2/3", "1/3", 0.2576]], "relaxed_in": "r²SCAN", "starting_structure": "a calculated one from the Open Quantum Materials Database"}, "values": {"unscreened_plasma_energy_of_free_electrons_eV": 4.17, "least_unscreened_plasma_energy_over_polarisations_eV": 1.76, "polarisation_of_plasmon_and_onset": "across c", "lowest_plasmon_eV": 15.88, "interband_onset_eV": null, "reflectance_percent": {"450 nm": 46, "550 nm": 48, "633 nm": 52, "650 nm": 52}, "permittivity_at_633_nm": {"ε1": 3.6, "ε2": 20}, "interband_ε2": {"0.5 eV": 22, "0.75 eV": 22, "1 eV": 21, "1.25 eV": 17, "1.5 eV": 17, "2 eV": 19, "3 eV": 12, "5 eV": 8.9}, "colour_CIELAB": {"L*": 75, "a*": 2, "b*": 3, "C*": 4}, "sunlight_absorbed_by_an_opaque_piece_percent": 48, "daylight_through_a_10_nm_film_percent": 27, "width_of_hyperbolic_range_eV": 0.0, "absorption_of_a_small_sphere_in_water_um2_per_um3": {"400 to 700 nm": 15, "700 to 1350 nm": 5.7}, "mean_interband_ε2_from_800_to_2500_nm": 20}, "ground_state": {"method": "r²SCAN", "program": "dft", "energy_above_hull_meV_per_atom": 21, "magnetic_order": "none"}, "notes_on_the_results": {"notes": ["The free electrons' plasma energy is 4.17 eV (5.0 across c and 1.8 along c). The plasmon is given for light polarised across c, where the crystal conducts best. That polarisation's ε₁ first rises through zero at 1.31 eV, but with an ε₂ of 20 that is too damped to count as a plasmon. The lowest zero that is sharp, or has little loss, is the plasmon at 15.88 eV.", "Up to 8 eV, the mean ε₂ of the transitions between bands has a local peak of 12 at 4.6 eV. For light polarised across c, the ε₂ of the transitions between bands is already over 1 at 0.3 eV, the lowest energy that is looked at, so no onset is given. A clear window, in which it stays under 1 just above the plasmon, is looked for only where the plasmon lies under 5 eV.", "At 633 nm, by axis, ε is −1.0 + 17i across c and 13 + 25i along c.", "The absorption of a small sphere of it in water has no strong, clear peak between 0.5 and 5 eV, but rises to 55 μm² per μm³ by 5 eV. The sphere's plasmon needs ε₁ near −3.5 and a small ε₂.", "From 5.13 eV to 6.17 eV, ε₁ is negative for one polarisation and positive for another, and that is the widest of several such stretches. But to count as hyperbolic it has to be larger in size than ε₂ in both, and no such range is 0.05 eV wide. Within that stretch it comes nearest at 6.01 eV, where ε is −0.76 + 6.9i across c and 1.2 + 11i along c."]}, "run_times": {"this_property": ["r²SCAN single point with independent-particle optics (8 atoms, 507 k-points, 132 bands, k·p interpolation between the k-points): 84 s on 4 vCPUs (AMD EPYC)."]}}